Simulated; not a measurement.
{"formula": "Mg2InPN4", "space_group": "Pmn2_1", "property": "point defect", "of": {"defect": "Li on Mg's site"}, "method": {"name": "HSE06 supercell at one k-point, with the atoms held where r²SCAN left them after a search in PBEsol, and corrected for its size", "program": "VASP 6.6.1, with our DFT code for the band gap and the permittivities, and pydefect 0.10.1 for the correction", "known_error": "Only two deep acceptors' levels were checked, which were 0.06 and 0.13 eV deeper than measured; it binds localised holes less deeply than our study in r²SCAN, by up to 2 eV in the widest gaps."}, "notes": ["Charges from +1 to −1 were calculated, in a supercell of 64 atoms whose images lie 10.0 Å apart. There, at one mean-value k-point, away from Γ, VASP relaxed nine defect structures with PBEsol, and then, with r²SCAN, the best at each charge that the defect held. A relaxation stops, often at its first step in the second functional, once it is predicted to gain under 4 meV more in the first or 8 meV in the second, and that gain is counted. One that runs out of steps may have up to 50 meV left. The size correction (after Kumagai and Oba) uses a static permittivity of 7.8 to 9.9 by axis.", "Only the nearest neighbours are listed, so longer bonds may be left out.", "The remaining notes are on the crystal's structure and ground state.", "The gap in r²SCAN is typically 20 to 30% too narrow, by our tests."], "caution": "Some of these results are doubtful; see the notes after them.", "values": {"host_band_gap_eV": 3.22, "stable_charges": [0, -1], "further_charges_may_be_stable": true, "transition_levels": [{"charges": "0/-1", "above_valence_band_eV": 0.73, "below_conduction_band_eV": 2.48}]}, "structure": {"cell": {"a": 6.433, "b": 5.662, "c": 5.23}, "sites": [["Mg", "4b", 0.2472, 0.169, 0], ["In", "2a", 0, 0.3522, 0.4981], ["P", "2a", 0, 0.676, 0.9925], ["N", "2a", 0, 0.3938, 0.0828], ["N", "2a", 0, 0.6898, 0.6775], ["N", "4b", 0.2078, 0.8188, 0.1046]], "relaxed_in": "r²SCAN", "starting_structure": "a calculated one from the Alexandria database"}, "ground_state": {"method": "r²SCAN", "program": "our DFT code", "energy_above_hull_meV_per_atom": 8, "magnetic_order": "none"}, "notes_on_the_results": {"notes": ["VASP then ran HSE06 on two of the defect's structures and on the perfect cell, with the atoms held. Those are the states that were stable in r²SCAN or might become so, and the hybrid hasn't tested any other charge. The valence-band top is the perfect cell's highest level, moved by r²SCAN's step from its k-point to the true top, and the gap of 3.2 eV is HSE06's by our DFT code.", "As the Fermi level rises through the gap, the defect's charge goes from 0 to −1. (0/−1) lies 0.73 eV above the valence-band top and 2.48 eV below the conduction-band bottom. No positive state was found to be stable in the gap (but no starting structure put a second hole into the first one's distortion).", "Counting from the valence-band top, the study from r²SCAN's energies, in the same gap, has (0/−1) at 0.94 eV. That study's energy at a charge of 0 isn't plain r²SCAN's, whose self-interaction tends to spread a carrier. The trapped hole's energy is taken from its orbital, as calculated in the same structure without that carrier.", "At a charge of −1, it has 4 N at 2.02 to 2.11 Å, where Mg had 4 N at 2.04 to 2.09 Å. At a charge of 0, with one unpaired electron and 81% of the atoms' spin on two N, it has 3 N at 1.99 to 2.05 Å, where Mg had 4 N at 2.04 to 2.09 Å (of which 1 N is now 2.46 Å away).", "With self-interaction taken out, the study in r²SCAN traps a hole 0.94 eV from the valence-band top, at a charge of 0. Methods can differ by half an eV or more on such a carrier, even on one structure.", "HSE06 often makes so wide a gap too narrow, by a few tenths of an eV or, in the widest, by over 2 eV, so levels may lie further from one edge or both than is given, and one just inside the true gap may be missed."]}, "run_times": {"this_property": ["Our DFT code, r²SCAN single point (16 atoms, 48 k-points): 7 s on 4 vCPUs (Intel Xeon 6975P-C).", "Our DFT code, HSE06 single point with band energies (16 atoms, 54 k-points, bands at 2 k-points): 54 s on 16 vCPUs (AMD EPYC).", "Our DFT code, r²SCAN single point with band energies (16 atoms, 108 k-points, bands at 4 k-points): 18 s on 4 vCPUs (AMD EPYC).", "Our DFT code, r²SCAN DFPT Γ-point phonons, permittivity and Born charges with their ground state (16 atoms, 96 k-points, further k-points of its own for the field's response): 52 s on 16 vCPUs (AMD EPYC).", "pydefect, finite-size charge corrections, 16 runs: 2 to 3 s each on 4 vCPUs, summing to 38 s.", "Its runs, timed or not, include those on the perfect crystal, and the semilocal search for the defect's structures."]}}